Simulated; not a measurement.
{"material": "amorphous Hf₆₆Si₂₁Al₁₃ oxynitride with 10% N", "nominal_atomic_percent": {"Al": 4.57, "Hf": 23.22, "N": 6.48, "O": 58.34, "Si": 7.39}, "how_its_cells_were_made": "The learned potential PET-MAD-S 1.6 cooled 6 melts of about 100 atoms (starting temperature 4100 to 4400 K) at 89 to 97 K/ps, with its pressure corrected to DFT's, to 45% of their starting temperature, and then to 300 K in a few ps. VASP, in r²SCAN+rVV10 without spin, then relaxed each glass's atoms and volume at 0 K. Springs kept the hot anions from pairing. So fast a quench leaves more disorder than a real glass has, and the composition may really crystallise or unmix.", "cell": "Number 5 of 6. One cell's values scatter about the glass's.", "atoms_in_the_cell": {"Al": 4, "Hf": 23, "N": 6, "O": 59, "Si": 8}, "structure": {"method": "A learned potential's quench, last relaxed in r²SCAN+rVV10 by our DFT code.", "cubic_cell_side_angstrom": 10.757, "positions_angstrom": {"Al": [[10.41, 4.91, 7.06], [4.82, 3.25, 5.8], [7.38, 10.55, 5.79], [6.26, 4.75, 7.75]], "Hf": [[3.55, 6.25, 3.94], [5.64, 0.32, 8.41], [0.88, 6.4, 9.31], [2.32, 0.17, 10.25], [10.7, 2.51, 9.74], [9.9, 10.0, 9.47], [8.29, 3.64, 1.6], [3.24, 5.46, 7.06], [5.19, 9.11, 3.47], [8.06, 6.55, 2.59], [7.13, 9.03, 0.7], [1.62, 8.43, 6.69], [7.99, 6.49, 9.81], [5.29, 5.14, 0.46], [9.27, 7.73, 7.15], [4.52, 7.78, 9.17], [0.96, 4.85, 1.49], [10.67, 5.6, 4.28], [10.34, 8.65, 1.69], [2.62, 8.2, 1.08], [6.23, 7.81, 6.3], [5.95, 1.26, 0.88], [10.33, 10.71, 4.69]], "N": [[8.87, 10.17, 0.45], [9.94, 4.63, 2.5], [1.36, 8.7, 2.74], [7.35, 4.48, 3.43], [6.02, 3.27, 1.46], [8.81, 7.48, 0.78]], "O": [[1.27, 0.57, 3.77], [6.01, 10.35, 2.02], [9.88, 10.44, 2.65], [3.91, 4.04, 10.36], [10.38, 1.73, 0.89], [4.58, 3.98, 7.51], [2.38, 3.48, 1.67], [10.65, 9.13, 5.91], [8.43, 0.35, 4.6], [6.28, 5.24, 9.47], [1.42, 5.12, 7.89], [6.48, 1.92, 9.69], [7.98, 8.97, 6.39], [4.8, 5.16, 2.67], [3.55, 10.1, 3.82], [4.95, 6.55, 7.49], [0.67, 9.35, 0.02], [0.68, 0.55, 9.07], [6.35, 7.66, 10.19], [10.5, 1.45, 5.9], [1.18, 6.77, 0.6], [6.34, 4.51, 5.93], [4.51, 1.48, 6.44], [7.42, 5.42, 0.9], [2.08, 2.15, 6.87], [3.99, 1.51, 0.48], [3.94, 6.69, 0.08], [7.57, 3.52, 7.93], [2.6, 10.43, 1.44], [5.01, 7.38, 4.76], [7.57, 6.65, 4.86], [10.67, 6.54, 6.18], [9.08, 4.69, 5.64], [2.51, 10.19, 6.62], [8.66, 8.48, 8.98], [2.62, 7.25, 8.34], [3.92, 7.74, 2.49], [5.24, 2.81, 4.14], [1.93, 2.26, 10.18], [7.98, 1.58, 1.79], [0.47, 4.5, 10.33], [0.31, 8.26, 8.31], [3.36, 9.16, 10.1], [6.7, 7.97, 2.42], [8.7, 3.4, 10.29], [3.55, 0.65, 8.6], [1.64, 5.73, 3.26], [9.81, 7.26, 3.35], [9.03, 1.3, 9.06], [10.54, 3.23, 7.77], [7.51, 6.58, 7.55], [3.66, 4.65, 5.25], [9.76, 5.96, 8.57], [5.4, 9.11, 7.85], [7.09, 0.68, 7.24], [0.7, 4.04, 5.6], [5.99, 9.65, 5.2], [2.56, 6.97, 5.68], [6.06, 10.34, 10.25]], "Si": [[9.3, 0.67, 1.47], [7.6, 5.01, 5.05], [3.11, 0.91, 7.01], [3.11, 2.89, 0.36], [2.14, 10.21, 3.03], [5.77, 3.84, 3.05], [0.61, 2.64, 6.44], [7.89, 2.51, 9.11]]}}, "density": {"method": "The volume that VASP's r²SCAN+rVV10 gave after the learned potential's quench.", "known_error": "It was 4% from the measured density (root mean square) in 45 oxide glasses and dense films.", "g_per_cm3": 7.29}, "thermal_conductivity": {"method": "Calculated by the harmonic theory of Allen and Feldman, in r²SCAN+rVV10 without spin, by our plane-wave PAW DFT code. That relaxed the cell's atoms again at its volume, to 0.003 eV/Å, and found its force constants by perturbation theory, at 500 eV and Γ. They were interpolated to 4×4×4 wavevectors, with the long-ranged forces of the Born charges. A mode's diffusivity sums its couplings to the others by the heat flux, and we gave that sum's delta function a Gaussian's standard deviation of 1.3 meV, which is four spacings of the lower half of the modes. The modes have Bose–Einstein statistics, and the structure is frozen at every temperature. Anharmonicity, the long free paths of sound waves, any electrons' heat and a film's interfaces are left out.", "known_error": "It usually reads low, and it failed its check on films. For about 55 bulk oxide glasses at room temperature, it gave a median 0.8 of the measured value, and 0.65 to 1.1 for eight in ten. About a quarter of those were measured as diffusivities, which we multiplied by our own heat capacities. For 19 oxide and nitride films the median was 0.8 too, but that range was 0.5 to 1.6, and it predicted the changes between one laboratory's films no better than assuming none. In–Zn and In–Ga–Zn oxides read 0.45 to 0.75, and no oxide of Hf or Zr could be checked. Other temperatures are nearly unchecked, and the cold values can be much lower still, as Si₃N₄'s was at 100 K.", "at_300_k_w_per_m_k": 0.764, "along_x_y_and_z_at_300_k_w_per_m_k": [0.842, 0.718, 0.73], "by_temperature_w_per_m_k": {"100 K": 0.373, "150 K": 0.515, "200 K": 0.624, "250 K": 0.705, "300 K": 0.764, "400 K": 0.839, "500 K": 0.882, "600 K": 0.908}}, "dielectric_response": {"method": "Perturbation theory in r²SCAN+rVV10 by our DFT code, on a shifted 2×2×2 mesh, with the ions' part from the harmonic modes at Γ. One soft mode can dominate that part in a cell.", "known_error": "These weren't themselves checked against measurements. In 356 oxide cells both constants were a median 2% above those of a method in VASP, whose static constant erred by about 25% against measured oxides. That one was 1.6 to 1.8 times too high for five of nine films with much La or Zr, and only 0.4 to 0.6 of the four highest measured constants, those of Nb₂O₅, SrTa₂O₆, LaLuO₃ and a bismuth borate.", "electronic_dielectric_constant": 3.89, "static_dielectric_constant": 14.3, "mean_born_charges_e": {"Al": 3.19, "Hf": 4.71, "N": -2.74, "O": -2.24, "Si": 3.43}}, "run_times": ["r²SCAN+rVV10 relaxation, perturbation theory with a field and Allen–Feldman sums in our DFT code (100 atoms): 854 s on 16 vCPUs (AMD EPYC)."]}